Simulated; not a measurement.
{"formula": "NaNb6O15F", "space_group": "Amm2", "property": "orbital make-up of the electronic states", "method": {"name": "r²SCAN, with Löwdin's projections of the states", "program": "our DFT code", "known_error": "In our tests on 61 crystals, our DFT code and VASP agreed within 0.05 eV on a centre and 1 point on a share nine times in ten, but another choice of orbitals often changes a share by 10 to 60% of itself, and typically moves a centre by 0.1 eV, or by 0.3 for an early metal's d and 0.7 for a metal's p."}, "notes": ["Our DFT code projects the states on free atoms' orbitals, made orthogonal by Löwdin's method, and our own script averages over energy, so counts and shares are approximate.", "A shell's centre is the mean energy of the middle 80% of its filled states, over all its element's atoms, and its marks are the means around their 10% and 90% points. Its count includes its share of the bonds, so a formally empty shell has one too.", "What a shell has below the lowest energy that is counted, as in the 2s bands of N, O and F, is left out, so its count can be short.", "Energies are from the valence-band top, and states are counted down to −12 eV. A shell may have gaps between its marks, so its centre is a mean and needn't be a level. Weight in a distant band can pull a mark far out, and the centre too.", "The shares of the highest filled and the lowest empty state are means over any states that are degenerate with them. Those within 0.3 eV can differ, since a flatter band nearby can outweigh that state.", "The rest of the states lies in shells that aren't named, such as most elements' outer s, or in no orbital, as between the atoms. Most metals' empty p shells aren't projected on, so their neighbours' counts and shares take in part of that weight.", "The remaining notes are on the crystal's structure and ground state.", "The gap in r²SCAN is typically 20 to 30% too narrow, by our tests."], "structure": {"cell": {"a": 3.891, "b": 10.347, "c": 14.726}, "sites": [["Na", "2a", 0, 0, 0], ["Nb", "2b", 0.5, 0, 0.1862], ["Nb", "2b", 0.5, 0, 0.4052], ["Nb", "4e", 0.5, 0.1794, 0.8471], ["Nb", "4e", 0.5, 0.1836, 0.593], ["O", "2a", 0, 0, 0.1822], ["O", "2b", 0.5, 0, 0.5417], ["O", "2b", 0.5, 0, 0.8917], ["O", "4d", 0, 0.1759, 0.5888], ["O", "4d", 0, 0.1767, 0.8647], ["O", "4e", 0.5, 0.1187, 0.2954], ["O", "4e", 0.5, 0.1325, 0.0906], ["O", "4e", 0.5, 0.1497, 0.7214], ["O", "4e", 0.5, 0.187, 0.4485], ["F", "2a", 0, 0, 0.4048]], "relaxed_in": "r²SCAN", "starting_structure": "a calculated one from the Materials Project"}, "values": {"filled_shells": {"Nb 4d": {"electrons_per_atom": 2.4, "centre_eV": -3.96, "lower_mark_eV": -5.9, "upper_mark_eV": -1.9}, "O 2p": {"electrons_per_atom": 4.8, "centre_eV": -2.52, "lower_mark_eV": -4.9, "upper_mark_eV": -0.7}, "F 2p": {"electrons_per_atom": 5.5, "centre_eV": -6.58, "lower_mark_eV": -8.5, "upper_mark_eV": -4.7}}, "shares_within_0.3_eV_of_the_valence_band_top_percent": {"O 2p": 97, "Nb 4d": 2, "the rest": 1}, "shares_within_0.3_eV_of_the_conduction_band_bottom_percent": {"Nb 4d": 91, "O 2p": 8, "the rest": 1}, "shares_of_the_highest_filled_state_percent": {"O 2p": 98, "Nb 4d": 1, "the rest": 1}, "shares_of_the_lowest_empty_state_percent": {"Nb 4d": 95, "O 2p": 4}}, "ground_state": {"method": "r²SCAN", "program": "our DFT code", "energy_above_hull_meV_per_atom": 54, "magnetic_order": "none"}, "run_times": {"this_property": ["Our DFT code, r²SCAN single point with density of states (23 atoms, 63 k-points, 686-point k-mesh for the density of states): 56 s on 16 vCPUs (AMD EPYC)."]}}